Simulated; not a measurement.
{"series": "CHCCCHO*, on the clean faces of conductors", "what_changes": "the face", "about": "These values are gathered from the members' own records, and the series may have further members that aren't given here. A pair of members is compared in the methods that have both. The methods disagree on it if two put it in opposite orders, each by more than any stated margin, and it's otherwise too close to tell if one is within that margin. Signs are counted likewise. A percentage is null where the mean size is within the margin. Agreement between methods doesn't show that they're right.", "quantities": [{"quantity": "the energy of 4 CH4(g) + H2O(g) → CHCCCHO* + 8 H2(g), in eV", "methods_and_checks": ["Plane-wave PAW DFT. rev-vdW-DF2 made the structures and vibrations, from starts that learned potentials proposed, and r²SCAN+rVV10, optB88-vdW and RPBE are single points on those structures. optB88-vdW is close kin to rev-vdW-DF2, so their agreement shows little, and RPBE has no dispersion, so it binds large fragments too weakly. A star marks what is adsorbed. Each fragment is alone in its cell on a clean face, where a film that grows is crowded and rough. Energies are electronic, with no zero-point energy unless they say so. Against 9 binding energies of H, O and small molecules on Ru, Rh and Ir, derived from measurements, the mean absolute error was 0.33 eV (29% of the mean size) in rev-vdW-DF2, 0.49 (43%) in r²SCAN+rVV10, 0.33 (29%) in optB88-vdW and 0.29 (25%) in RPBE. In rev-vdW-DF2, all of them were too strong. RPBE's error is mostly that of NH₃ and two alkanes, which it binds too weakly or not at all. In rev-vdW-DF2, 7 differences between them of over 0.2 eV (0.61 on average) were 25% off, and 100% had the right sign. So rev-vdW-DF2 missed our pass mark (0.2 eV and 25%, with differences under 50% off and 85% right in sign). Trends between faces are barely tested. No measured case had a halogen, a precursor or a large ligand, or was on Mo or a compound."], "members": [{"member": "Ir(100)", "rev-vdW-DF2": 4.41, "r²SCAN+rVV10": 4.69, "optB88-vdW": 4.51, "RPBE": 6.22}, {"member": "Mo(110)", "rev-vdW-DF2": 2.85, "r²SCAN+rVV10": 3.23, "optB88-vdW": 2.94, "RPBE": 4.62}], "agreement": {"margin": 0.05, "all methods but RPBE": {"on_each_member's_sign": {"agree": 2, "disagree": 0}, "on_each_pair's_order": {"agree": 1, "disagree": 0}}, "all methods": {"on_each_member's_sign": {"agree": 2, "disagree": 0}, "on_each_pair's_order": {"agree": 1, "disagree": 0}}, "r²SCAN+rVV10 against rev-vdW-DF2": {"on_each_member's_sign": {"agree": 2, "disagree": 0}, "on_each_pair's_order": {"agree": 1, "disagree": 0}, "mean_difference": 0.33, "mean_absolute_difference_as_percent_of_the_mean_size": 9.1, "mean_absolute_difference_in_changes_between_members_as_percent_of_their_mean_size": 6.4}, "optB88-vdW against rev-vdW-DF2": {"on_each_member's_sign": {"agree": 2, "disagree": 0}, "on_each_pair's_order": {"agree": 1, "disagree": 0}, "mean_difference": 0.095, "mean_absolute_difference_as_percent_of_the_mean_size": 2.6, "mean_absolute_difference_in_changes_between_members_as_percent_of_their_mean_size": 0.6}, "RPBE against rev-vdW-DF2": {"on_each_member's_sign": {"agree": 2, "disagree": 0}, "on_each_pair's_order": {"agree": 1, "disagree": 0}, "mean_difference": 1.79, "mean_absolute_difference_as_percent_of_the_mean_size": 49.3, "mean_absolute_difference_in_changes_between_members_as_percent_of_their_mean_size": 2.6}}}]}